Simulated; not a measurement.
{"defect": "a regular Si atom, as a place where a carrier may trap itself", "place": "2.3 Å into the amorphous SiO₂ from interface 1, the upper (001) face of Si under SiO₂", "stack": "HfO₂/nitrided SiO₂ on Si(001)", "series": ["regular sites of one stack as traps, in a stack of HfO₂/nitrided SiO₂ on Si(001)"], "model": "The clean cell has 291 atoms and is 10.9 × 10.9 Å in the plane. It repeats 16 Å of Si, 6 Å of amorphous SiO₂, 11 Å of amorphous HfO₂ and 6 Å of amorphous SiO₂, with no vacuum. The cell is a periodic stack of 16 Å of Si(001), at its own r²SCAN lattice in the plane, and 11 Å of amorphous HfO₂, of about 9.5 g/cm³, with 6 Å of amorphous SiO₂ between them on each side. Each SiO₂ layer was melted with four N atoms (3.4×10¹⁴ cm⁻²) among its 14 Si, and all ended within about 2 Å of the HfO₂, bonded to both Si and Hf. The band edges are taken as the pure oxides'. The channel's two faces have 24 Si–O and 4 Si–H bonds, and 2 Si–Si between their own atoms. The film has just enough oxygen to close every shell. The learned potentials NEP89 and PET-MAD melted the film and cooled it over about 160 ps, with restraints that kept the faces' chosen bonds, the layers and a small dipole, and kept it from crystallising. It was chosen from several such quenches for a clean gap and a weak field in the channel, in r²SCAN. r²SCAN made and undid 72 defects in it, to let it settle, and relaxed its atoms and its period. A real interface has many local structures, and this is only one model.", "method": "Plane-wave PAW DFT in our DFT code, with waves that fade out about a cutoff of 510 eV and end at 561, the one k-point (¼, ¼, ¼) and 0.01 eV of Gaussian smearing. The meta-GGA r²SCAN and the screened hybrid HSE06 each relaxed all the atoms, at a fixed lattice. The learned potential PET-MAD, which knows no charge, relaxed 40 starts near this site and proposed 8 forms. Rough neutral single points, and then the relaxed states' orbitals, suggested which charges could be stable with the Fermi level between about -1.6 and 2.7 eV on HSE06's scale below. No charge past ±4 was tried, nor past ±2 in a cell that differs from the clean one only by an O atom or an added H. r²SCAN relaxed the likeliest forms, and some that were built by rule, with the charge 0 or −1. In each charge that it held, it also relaxed any new form among the lowest two that another learned potential found from those forms and 32 or more distortions. That search had two rounds, whose starts and forms are counted together, repeats included. The second had more and other distortions, and handed up to twice as many forms to r²SCAN. HSE06 relaxed the lowest of them and further starts, with the charge 0 or −1. Each charge's lowest state was then solved again, in every functional, with a free spin and a search for lower electronic states. A charge counts only if it stays at the defect. Its periodic images are removed by this study's own solution of Komsa and Pasquarello's model, with a Gaussian charge and a fitted dipole between layers of calculated permittivity, lined up at the far atoms. As a check, HSE06 relaxed each state again in a cell of twice the area, without that search. A layer's band edges are calculated apart, in the same functional on a k-mesh, and lined up by the potential at its inner atoms. They are the bulk material's, and lack a thin layer's confinement, though a monolayer's are those of the lone sheet. A crystal's have r²SCAN's shift from spin–orbit coupling, which nothing else has, and a glass's lie in the tails of its bands. No energy has vibrations or temperature.", "known_errors": "Against 10 measured levels of dangling bonds at Si and SiC under SiO₂, HSE06 was 0.58 eV off on average (28% of the gap). That failed our check, as it did no better between like cases than predicting no change. On Si its +1/0 levels were on average 0.31 eV too low (28%), and its 0/−1 levels 0.13 eV too high (12%). On SiC those of a C adatom over a second-layer C, which may not be the measured centre, were 2.01 eV too high (62%). Against 46 measured levels of main-group defects in bulk crystals, placed in the middle of such stacks' channels, HSE06 gave a value for 43, and was 0.13 eV off on average (7% of the gap). That missed our marks, but beat predicting no change between like cases. Against 24 measured levels of transition metals placed likewise, HSE06 was 0.18 eV off on average (13% of the gap). That passed our check. Against 9 measured levels in insulators, which are less surely assigned, HSE06 gave a value for 7, and was 0.54 eV off on average (8% of the insulator's calculated gap), mostly too low. That missed our marks, but beat predicting no change between like cases. Against 36 measured valence offsets at insulators, HSE06 was 0.73 eV off on average (36% of their size), mostly too low. That missed our marks, but beat predicting no change between like cases. HSE06's isotropic hyperfine couplings were a median of 22% from 9 measured ones. That missed our marks, but beat predicting no change between like cases. A 4×4 k-mesh moved r²SCAN's formation energies of seven defects by up to 0.03 eV (about 1%) in a stack on Si that is 12 Å wide, and a Si vacancy's by 0.18 eV (about 5%) in one of 11 Å. The search for forms had one round unless the method says two, and it can miss a lower one, above all in a glass. After one round, a harder search put some charge over 0.1 eV lower in r²SCAN in 18 of 70 random defects, by 0.55 eV on average (19% of those formation energies) and up to 1.3. After two, a third round did so in 8 of 50 others, by 0.47 eV on average (23% of those formation energies) and up to 1.0. A state with fewer than two unpaired electrons had our DFT code's light search for lower electronic states, and its standard one lowered none of 180 such states. In 139 defects, VASP's r²SCAN levels on the same structures differed by 0.02 eV on average (0.8% of the first layer's HSE06 gap).", "notes": ["The clean stack has this site as it stands, so the formation energies are only those of charging or reshaping it.", "None of the other charges that were tried gave HSE06 a deep level in that range. This cell can't show a shallow level.", "The defect may have further levels in its own layer's wider gap, since a charge whose orbital lies in the bands of Si can't be kept on it here."], "conventions": "Edges, levels and orbitals count from each functional's own valence edge of Si, where that layer comes nearest to the defect. A formation energy has the Fermi level there. Atoms keep their numbers in the clean stack. The near atoms' places count from the defect's centre, with z across the layers. Each is at its periodic image nearest that, so a bond may cross the cell's edge. An IAO charge is an atom's charge in our DFT code's intrinsic atomic orbitals.", "the_site_in_the_clean_stack_in_HSE06": {"atoms": [{"atom": "Si145", "bonds_angstrom": ["O 1.613", "O 1.640", "O 1.657", "O 1.661"], "bond_angles_degrees": [101.1, 104.1, 105.7, 107.4, 108.6, 128.5], "iao_charge": 1.78}]}, "band_edges_eV": {"HSE06": {"Si": {"valence": 0.0, "conduction": 1.13}, "amorphous SiO₂": {"valence": -3.62, "conduction": 3.86}, "amorphous HfO₂": {"valence": -3.07, "conduction": 2.48}}, "HISS": {"Si": {"valence": 0.0, "conduction": 1.41}, "amorphous SiO₂": {"valence": -4.12, "conduction": 4.42}, "amorphous HfO₂": {"valence": -3.5, "conduction": 2.86}}, "TASK": {"Si": {"valence": 0.0, "conduction": 1.0}, "amorphous SiO₂": {"valence": -3.39, "conduction": 5.11}, "amorphous HfO₂": {"valence": -2.82, "conduction": 2.5}}, "r²SCAN": {"Si": {"valence": 0.0, "conduction": 0.76}, "amorphous SiO₂": {"valence": -3.03, "conduction": 3.33}, "amorphous HfO₂": {"valence": -2.55, "conduction": 1.9}}, "G₀W₀ from HSE06, in the bulk crystal, on HSE06's scale, with no like correction to the defect's levels": {"known_error": "G₀W₀'s edges aren't shown to be better than the hybrids'. It has no vertex terms or vibrations, its gap of Si is 1.41 eV, or 26% over the 1.12 measured at room temperature, and a start from r²SCAN made seven crystals' gaps 6 to 15% narrower.", "Si": {"valence": -0.55, "conduction": 0.86}}}, "lowest held charges as the Fermi level rises through the gap of Si": {"HSE06": ["0"], "HISS": ["0"], "TASK": ["0"], "r²SCAN": ["0"]}, "charge_states": [{"charge": "0", "formation_energy_eV": {"HSE06": 0.0, "HISS": 0.0, "r²SCAN": 0.0}, "in_HSE06": {"net_spin_moment_mu_B": 0, "atoms": [{"atom": "Si145", "bonds_angstrom": {"O213": 1.613, "O161": 1.64, "O208": 1.657, "O106": 1.661}, "bond_angles_degrees": [101.1, 104.1, 105.7, 107.4, 108.6, 128.5], "iao_charge": 1.78, "iao_charge_in_the_clean_stack": 1.78}], "largest_move_of_a_host_atom_angstrom": {"within 5 Å": 0.0, "beyond": 0.0}, "included_correction_for_periodic_images_eV": 0.0, "near_atoms_angstrom": {"Si145": [0.0, 0.0, 0.0], "O213": [-1.15, 1.02, 0.47], "O161": [1.27, 1.02, -0.19], "O208": [0.32, -1.0, 1.28], "O106": [-0.71, -0.99, -1.13], "H107": [0.05, 1.4, -1.98], "Si162": [-2.54, 0.49, 1.07], "Si125": [-0.93, -1.8, 2.07], "Si237": [1.44, 2.65, -0.33], "O244": [-2.23, -0.85, 1.94], "Si95": [-1.47, -1.02, -2.67], "Si96": [-0.12, 0.76, -3.29], "O164": [0.03, 3.44, -0.44], "O174": [-3.5, 0.08, -0.17], "O102": [2.85, -1.87, -0.9], "O171": [3.2, -1.33, 1.73], "N254": [-1.07, -3.4, 1.61]}}, "change of HSE06's formation energy in a cell of twice the area, eV": 0.0}], "charges_tried_and_not_held": {"HSE06": {"−1": "an electron lay in the stack's own empty states, wholly or in part"}, "r²SCAN": {"−1": "an electron lay in the stack's own empty states, wholly or in part"}}, "run_times": ["r²SCAN relaxation in our DFT code (291 atoms): 240 s on 16 vCPUs (AMD EPYC).", "search of the defect's forms with the learned potential PET-MAD, 2 runs (291 atoms): 167 to 256 s each on 16 vCPUs (Intel Xeon).", "r²SCAN single point with a search for lower states in our DFT code (291 atoms): 420 s on 32 vCPUs (AMD EPYC).", "r²SCAN rough single points on the proposed forms in our DFT code (291 atoms): 294 s on 16 vCPUs (Intel Xeon).", "r²SCAN relaxation in our DFT code, 4 runs (291 atoms): 12 to 51 s each on one H100.", "relaxations with a learned potential, and not DFT, 2 runs (291 atoms): 9 to 18 s each on one shared H100.", "r²SCAN single point with a search for lower states in our DFT code (291 atoms): 32 s on one H100.", "HSE06 relaxation in our DFT code (291 atoms): 523 s on 32 vCPUs (AMD EPYC).", "HSE06 single point with a search for lower states in our DFT code (291 atoms): 76 s on one H200.", "HSE06 relaxation in our DFT code, 3 runs (291 to 582 atoms): 31 to 89 s each on one H100.", "HSE06 single point with a search for lower states in our DFT code (291 atoms): 74 s on one H100.", "HISS single point with a search for lower states in our DFT code (291 atoms): 100 s on one H100.", "HISS single point with a search for lower states in our DFT code (291 atoms): 112 s on one H200.", "TASK single point with a search for lower states in our DFT code (291 atoms): 35 s on one H100.", "TASK single point with a search for lower states in our DFT code (291 atoms): 622 s on 32 vCPUs (AMD EPYC).", "HSE06 relaxation in our DFT code (582 atoms): 94 s on one H200."]}